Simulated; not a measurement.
{"fragment": "Ti(HN(CH3)2)(N(CH3)2)(NH2)Cp", "formula": "TiC9H20N3", "abbreviations": {"Cp": "cyclopentadienyl, C5H5"}, "face": "TiN(100)", "about": "Part of a network of reactions for the thermal atomic layer deposition of TiN on itself. The slab was cut from the crystal at rev-vdW-DF2's lattice (a = 4.230 Å), and is 6.4 Å thick, with its lowest 50% of atoms held and N and Ti outermost. In rev-vdW-DF2 it had the lowest surface energy of 6 endings with the film's own formula, of 6 low-index faces that aren't polar, each in its smallest cell. In rev-vdW-DF2's tests of this slab with Cl, CO and an adatom, a finer k-mesh than the energies' moved an energy of adsorption by up to 0.03 eV (1.4%), a wider cell (where the site was the same) by 0.010 eV (0.5%), and more held layers by 0.12 eV (6.2%), where the percentages are of those energies' mean size. Its low work function can bring the program's warning of density in the vacuum, but 7.5 Å more vacuum moved the energies of NH₃, NH₂ and Br by under 0.001 eV (0.1% of their binding). Vibrations are taken on a rigid slab, so by the reduced mass the stretch of a bond to one of its N, other than H's, can be a quarter or more too low.", "method": "Plane-wave PAW DFT. rev-vdW-DF2 made the structures and vibrations, from starts that learned potentials proposed, and r²SCAN+rVV10, optB88-vdW and RPBE are single points on those structures. optB88-vdW is close kin to rev-vdW-DF2, so their agreement shows little, and RPBE has no dispersion, so it binds large fragments too weakly. A star marks what is adsorbed. Each fragment is alone in its cell on a clean face, where a film that grows is crowded and rough. Energies are electronic, with no zero-point energy unless they say so. The slab is Ti60N60, with its lowest 60 atoms held, in a cell of 1.34 nm² by 25 Å, with a dipole correction. Its k-mesh is 2×2 shifted for structures and 2×2 shifted for energies, which are extrapolated from a Gaussian smearing of 0.2 eV. Each energy had a search for lower electronic states. rev-vdW-DF2's also tested for a magnet, and the other methods have spin only where it found one. Free molecules and solids were relaxed in rev-vdW-DF2 too, in cells and meshes of their own, and each method has one cutoff for them and the slab. Atoms count as bonded within 1.22 times the sum of their covalent radii plus 0.1 Å, and hollows of different stacking aren't told apart. Wavenumbers are with the slab held still, so by the reduced mass the stretch of a bond to one of its atoms is too low, by up to about half where that atom is much the lighter.", "search": "The learned potential PET-MAD relaxed 112 starts, which were made by docking it at random sites. It then tried 96 changes to the lowest. Another learned potential relaxed 144 more starts. DFT relaxed 4 of the proposed structures.", "known_errors": ["Against 9 binding energies of H, O and small molecules on Ru, Rh and Ir, derived from measurements, the mean absolute error was 0.33 eV (29% of the mean size) in rev-vdW-DF2, 0.49 (43%) in r²SCAN+rVV10, 0.33 (29%) in optB88-vdW and 0.29 (25%) in RPBE. In rev-vdW-DF2, all of them were too strong. RPBE's error is mostly that of NH₃ and two alkanes, which it binds too weakly or not at all. In rev-vdW-DF2, 7 differences between them of over 0.2 eV (0.61 on average) were 25% off, and 100% had the right sign. So rev-vdW-DF2 missed our pass mark (0.2 eV and 25%, with differences under 50% off and 85% right in sign). Trends between faces are barely tested. No measured case had a halogen, a precursor or a large ligand, or was on Mo or a compound.", "In all 26 whole reactions that were checked against tabulated enthalpies (of metal halides, carbonyls and RuO₄), all four methods put the way from the gaseous precursor to the film too far uphill, by a mean 1.6 to 1.9 eV a molecule (47% to 57% of the mean size). Their spread doesn't show this error, and how it's shared among the steps is unknown.", "A random 75 early fragments were searched again, about three times as hard and from another seed. In rev-vdW-DF2 that found a state over 0.1 eV lower (3% of a mean formation energy) in 6 of them, by at most 0.8 eV. The larger ones among them had had about 50 to 65 starts on PET-MAD, where later ones have 112."], "first_starts_that_became_something_else_on_PET-MAD": {"Ti(N(CH3)2)(NH2)(Cp)* + HN(CH3)2*": 39, "Ti(cyclo[CCHCHCHCH])(HN(CH3)2)(N(CH3)2)(NH2)* + H*": 1}, "formation_energy_eV": {"reaction": "Ti(solid) + 9 CH4(g) + 3 NH3(g) → Ti(HN(CH3)2)(N(CH3)2)(NH2)(Cp)* + 12.5 H2(g)", "rev-vdW-DF2": 5.84, "r²SCAN+rVV10": 6.42, "optB88-vdW": 5.32, "RPBE": 10.31, "range": "4.99 eV, 72% of their mean size (1.10 eV without RPBE)", "signs": "agree"}, "in_rev-vdW-DF2": {"bonded": "Ti to 1 N and 4 Ti; N to 1 Ti (×2)", "bonds_to_the_slab_Å": {"Ti1–N(s)": [1.97], "Ti1–Ti(s)": [2.95, 2.99, 3.06, 3.07], "N16–Ti(s)": [2.25], "N31–Ti(s)": [2.13]}, "own_bonds_Å": {"Ti1–N6": 2.32, "C2–N6": 1.48, "N6–C8": 1.48, "Ti1–N16": 2.21, "C12–N16": 1.46, "N16–C17": 1.47, "Ti1–C21": 2.66, "Ti1–C23": 2.44, "C21–C23": 1.45, "C23–C25": 1.41, "C25–C27": 1.41, "C21–C29": 1.43, "C27–C29": 1.4, "Ti1–N31": 2.09}, "bader_charge_e": -0.23, "bader_charges_e": {"Ti1": 1.66, "C2": 0.3, "N6": -1.01, "C8": 0.31, "C12": 0.31, "N16": -1.16, "C17": 0.31, "C21": -0.27, "C23": -0.21, "C25": -0.06, "C27": -0.08, "C29": -0.06, "N31": -1.26}, "work_function_eV": {"clean": 3.18, "with_it": 2.82}, "d_band_centre_of_the_bonded_atoms_when_clean_eV": 0.79, "moment_of_the_cell_μB": 0.6, "largest_move_of_a_slab_atom_Å": 0.17, "wavenumbers_cm-1": "56 67 75 83 86 100 124 136 138 157 170 176 191 212 221 228 238 249 257 261 264 308 319 341 370 396 419 429 489 492 501 583 595 628 646 683 714 727 767 814 835 856 866 904 959 984 989 992 1015 1039 1040 1055 1059 1086 1098 1105 1113 1184 1189 1220 1229 1317 1341 1360 1375 1385 1391 1404 1411 1416 1428 1432 1438 1442 1451 1455 1457 1470 1486 2778 2822 2854 2860 2914 2920 2981 2989 3018 3021 3042 3048 3058 3059 3097 3117 3133 3291 3329 3422", "poses_and_their_eV_above_it_on_the_structures_mesh": [["Ti to 1 N and 4 Ti; N to 1 Ti (×2)", 0.0], ["Ti to 1 N and 4 Ti; N to 1 Ti (×2)", 0.07], ["Ti to 1 N and 4 Ti; N to 1 Ti (×2)", 0.23]], "structure_Å": "Ti1 0.00 0.00 2.06; C2 2.96 -0.25 3.47; H3 3.27 -0.10 2.43; H4 3.69 -0.89 3.99; H5 2.93 0.72 3.98; N6 1.61 -0.85 3.50; H7 1.69 -1.80 3.11; C8 1.15 -0.98 4.90; H9 0.18 -1.49 4.94; H10 1.88 -1.54 5.51; H11 1.03 0.03 5.32; C12 -0.39 -3.14 2.72; H13 -0.93 -4.06 2.37; H14 -0.38 -3.21 3.83; H15 0.64 -3.21 2.34; N16 -1.07 -1.93 2.25; C17 -2.42 -2.00 2.81; H18 -3.03 -1.14 2.51; H19 -2.94 -2.93 2.47; H20 -2.41 -2.05 3.92; C21 -2.19 1.38 2.67; H22 -2.99 0.83 2.18; C23 -1.45 0.87 3.81; H24 -1.51 -0.15 4.20; C25 -0.98 1.97 4.55; H26 -0.38 1.93 5.46; C27 -1.41 3.16 3.91; H28 -1.19 4.18 4.24; C29 -2.18 2.80 2.80; H30 -2.78 3.49 2.20; N31 1.00 1.83 2.14; H32 0.40 2.57 2.53; H33 1.92 1.94 2.58; Ti(s) -1.89 1.18 -0.06; Ti(s) 1.09 1.88 0.01; Ti(s) -1.11 -1.81 0.00; Ti(s) 1.87 -1.08 -0.11; N(s) -0.02 0.04 0.09"}, "run_times": ["a search for a fragment's poses with the learned potential PET-MAD (153 atoms): 2,516 s on 16 vCPUs (Intel Xeon).", "relaxations with a learned potential, and not DFT (153 atoms): 43 s on one shared H100.", "rev-vdW-DF2 relaxation of a slab, 5 runs (120 to 153 atoms): 53 to 1,611 s each on 16 vCPUs (AMD EPYC, Intel Xeon).", "rev-vdW-DF2 single point on a slab, with a search for lower electronic states, 3 runs (120 to 153 atoms): 85 to 949 s each on 16 vCPUs (AMD EPYC, Intel Xeon).", "r²SCAN+rVV10 single point on a slab, with a search for lower electronic states, 2 runs (120 to 153 atoms): 297 to 612 s each on 16 vCPUs (AMD EPYC, Intel Xeon).", "optB88-vdW single point on a slab, with a search for lower electronic states, 2 runs (120 to 153 atoms): 63 to 977 s each on 16 vCPUs (AMD EPYC, Intel Xeon).", "RPBE single point on a slab, with a search for lower electronic states, 2 runs (120 to 153 atoms): 45 to 617 s each on 16 vCPUs (AMD EPYC, Intel Xeon).", "rev-vdW-DF2 force constants of an adsorbate by finite differences in the DFT code, 6 runs (153 atoms): 1,157 to 4,713 s each on 16 vCPUs (AMD EPYC, Intel Xeon)."]}